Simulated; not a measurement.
{"formula": "ScPdCuAu", "space_group": "I-4m2", "property": "Bader charges", "method": {"name": "r²SCAN, with Bader's analysis of the density", "program": "our DFT code", "known_error": "In our tests on over 100 crystals, our DFT code's and VASP's mean charges of an element differed by 0.01 e in the median, and by about 0.3 e at most, in perchlorates, where our DFT code's match a calculation with all the electrons."}, "notes": ["A Bader charge is not an oxidation state: in a salt it's usually smaller, and in an alloy it also counts how the atoms share the space.", "Our own script averages the atoms' charges, and gives any maximum of the density on a bond between two like atoms of a non-metal or metalloid to those atoms.", "Electrons between the atoms, as in an electride, count as an atom's unless the density has a maximum there.", "The values leave out spin–orbit coupling."], "structure": {"cell": {"a": 3.971, "c": 7.985}, "sites": [["Sc", "2a", 0, 0, 0], ["Pd", "2c", 0, 0.5, 0.25], ["Cu", "2b", 0, 0, 0.5], ["Au", "2d", 0, 0.5, 0.75]], "relaxed_in": "r²SCAN", "starting_structure": "a calculated one from the Alexandria database"}, "values": {"mean_charges_e": {"Sc": 1.65, "Pd": -0.6, "Cu": -0.12, "Au": -0.92}, "mean_basin_volumes_Å3": {"Sc": 10.0, "Pd": 18.2, "Cu": 13.8, "Au": 21.0}}, "ground_state": {"method": "r²SCAN", "program": "our DFT code", "energy_above_hull_meV_per_atom": 68, "magnetic_order": "none"}, "run_times": {"this_property": ["Our DFT code, r²SCAN single point with Bader charges (4 atoms, 3,456 k-points): 32 s on 4 vCPUs (AMD EPYC)."]}}